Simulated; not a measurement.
{"series": "Reduction of M(VI) with 3 × fluoride, at a net charge of −1, to M(IV), with a proton for each electron", "what_changes": "the element M", "about": "These values are gathered from the members' own records, and the series may have further members that aren't given here. A pair of members is compared in the methods that have both. The methods disagree on it if two put it in opposite orders, each by more than any stated margin, and it's otherwise too close to tell if one is within that margin. Signs are counted likewise. A percentage is null where the mean size is within the margin. Agreement between methods doesn't show that they're right.", "quantities": [{"quantity": "standard potential against the hydrogen electrode, in V, with 12 outer waters", "methods_and_checks": ["Single points in def2-TZVPD and SMD water, with any CCSD(T) in a local approximation (DLPNO) and near its basis limit, on B3LYP-D4's structures and vibrations of the lowest forms that a learned potential proposed, at 25 °C. Any CCSD(T) has ωB97M-V's outer waters. All methods share their arrangements, which scatter by about 6 kJ/mol a solute, so small differences between members may be chance. Against 76 potentials that were measured, or follow from measured constants, ωB97M-V's values with 12 outer waters were 0.20 V off on average (34% of their mean size), with a mean error of +0.12. The other methods' average misses were: PBE0-D3(BJ) 0.19, r²SCAN-D4 0.31, CCSD(T) 0.08 (on 12). Between like-charged cases that differ only in the ion or the ligand, the 104 changes were off by 35% of their measured mean size, and 96% of the 83 of 0.2 V or more had the right sign. Within one oxidation state, the 46 changes were off by 14% of their measured mean size, and 100% of the 35 of 0.2 V or more had the right sign. The check of ωB97M-V, whose marks were 0.3 V, 50% and 85%, was passed."], "members": [{"member": "Ru", "note": "[RuO₂F₃(H₂O)]⁻ + 2 H⁺ + 2 e⁻ ⇌ [RuF₃(OH)₂(H₂O)]⁻.", "ωB97M-V": 1.61, "PBE0-D3(BJ)": 1.37, "r²SCAN-D4": 0.98}, {"member": "Te", "note": "[TeOF₃(OH)₂]⁻ + 2 H⁺ + 2 e⁻ ⇌ [TeF₃(OH)₂]⁻ + H₂O.", "ωB97M-V": 1.15, "PBE0-D3(BJ)": 1.16, "r²SCAN-D4": 1.02, "CCSD(T)": 1.05}], "agreement": {"margin": 0.05, "all methods": {"on_each_member's_sign": {"agree": 2, "disagree": 0}, "on_each_pair's_order": {"agree": 0, "disagree": 0, "too_close_to_tell": 1}}, "PBE0-D3(BJ) against ωB97M-V": {"on_each_member's_sign": {"agree": 2, "disagree": 0}, "on_each_pair's_order": {"agree": 1, "disagree": 0}, "mean_difference": -0.115, "mean_absolute_difference_as_percent_of_the_mean_size": 9.1, "mean_absolute_difference_in_changes_between_members_as_percent_of_their_mean_size": 54.3}, "r²SCAN-D4 against ωB97M-V": {"on_each_member's_sign": {"agree": 2, "disagree": 0}, "on_each_pair's_order": {"agree": 0, "disagree": 0, "too_close_to_tell": 1}, "mean_difference": -0.38, "mean_absolute_difference_as_percent_of_the_mean_size": 27.5, "mean_absolute_difference_in_changes_between_members_as_percent_of_their_mean_size": 108.7}}}, {"quantity": "standard potential against the hydrogen electrode, in V, with no outer waters", "methods_and_checks": ["Single points in def2-TZVPD and SMD water, with any CCSD(T) in a local approximation (DLPNO) and near its basis limit, on B3LYP-D4's structures and vibrations of the lowest forms that a learned potential proposed, at 25 °C. Each species' form was chosen by ωB97M-V, allowing for outer waters, and so needn't be its lowest without them, or in another method. Against 76 potentials that were measured, or follow from measured constants, ωB97M-V's values with no outer waters were 0.47 V off on average (83% of their mean size), with a mean error of +0.43. The other methods' average misses were: PBE0-D3(BJ) 0.36, r²SCAN-D4 0.27, LC-ωPBE-D3(BJ) 0.44, CCSD(T) 0.29 (on 12). Between like-charged cases that differ only in the ion or the ligand, the 104 changes were off by 29% of their measured mean size, and 99% of the 83 of 0.2 V or more had the right sign. Within one oxidation state, the 46 changes were off by 18% of their measured mean size, and 100% of the 35 of 0.2 V or more had the right sign. The check of ωB97M-V, whose marks were 0.3 V, 50% and 85%, was missed."], "members": [{"member": "Ru", "note": "[RuO₂F₃(H₂O)]⁻ + 2 H⁺ + 2 e⁻ ⇌ [RuF₃(OH)₂(H₂O)]⁻.", "ωB97M-V": 1.46, "PBE0-D3(BJ)": 1.24, "r²SCAN-D4": 0.83, "LC-ωPBE-D3(BJ)": 1.46}, {"member": "Te", "note": "[TeOF₃(OH)₂]⁻ + 2 H⁺ + 2 e⁻ ⇌ [TeF₃(OH)₂]⁻ + H₂O.", "ωB97M-V": 1.18, "PBE0-D3(BJ)": 1.18, "r²SCAN-D4": 1.04, "LC-ωPBE-D3(BJ)": 1.14, "CCSD(T)": 1.09}], "agreement": {"margin": 0.05, "all methods": {"on_each_member's_sign": {"agree": 2, "disagree": 0}, "on_each_pair's_order": {"agree": 0, "disagree": 1}}, "PBE0-D3(BJ) against ωB97M-V": {"on_each_member's_sign": {"agree": 2, "disagree": 0}, "on_each_pair's_order": {"agree": 1, "disagree": 0}, "mean_difference": -0.11, "mean_absolute_difference_as_percent_of_the_mean_size": 8.3, "mean_absolute_difference_in_changes_between_members_as_percent_of_their_mean_size": 78.6}, "r²SCAN-D4 against ωB97M-V": {"on_each_member's_sign": {"agree": 2, "disagree": 0}, "on_each_pair's_order": {"agree": 0, "disagree": 1}, "mean_difference": -0.385, "mean_absolute_difference_as_percent_of_the_mean_size": 29.2, "mean_absolute_difference_in_changes_between_members_as_percent_of_their_mean_size": 175.0}, "LC-ωPBE-D3(BJ) against ωB97M-V": {"on_each_member's_sign": {"agree": 2, "disagree": 0}, "on_each_pair's_order": {"agree": 1, "disagree": 0}, "mean_difference": -0.02, "mean_absolute_difference_as_percent_of_the_mean_size": 1.5, "mean_absolute_difference_in_changes_between_members_as_percent_of_their_mean_size": 14.3}}}]}